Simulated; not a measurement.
{"formula": "ZnInF6", "space_group": "R-3", "property": "magnetic ground state among collinear orders", "method": {"name": "r²SCAN", "program": "dft", "known_error": "On oxides and halides that come out as metals without a U in our tests, it told rightly whether a magnet has a net moment or is an antiferromagnet in 25 of 44, and gave moments to 32 of 38 that have no magnetic order. Its competing phases and elements may have used any of our builds. Put on one zero, their energies agreed within 0.13 meV per atom in nine of ten, but about one magnetic run in fifty ended in another state."}, "notes": ["The moments are spins alone, and a site's is that within a sphere whose radius is about 0.4 of its atom's shortest bond.", "Without a U, r²SCAN can turn an insulating oxide or halide with moments into a metal.", "r²SCAN can give a metal moments that are too large, or that the real one lacks, and can choose the wrong order."], "caution": "Some of these results are doubtful; see the notes after them.", "values": {"magnetic_order": "ferromagnetic", "kind_of_order_is_decided_in_this_method": true, "net_moment_μB_per_formula_unit": 1.0, "magnetisation_T": 0.11, "site_moments_μB": {"Zn": 0.29, "F": [0.15, 0.06]}, "spin_polarisation_at_fermi_level_percent": -100, "whole_band_gap_of_the_insulating_spin_eV": 5.59, "list_of_orders": [{"order": "parallel spins", "energy_meV_per_magnetic_atom": 0}, {"order": "spins opposed in 1/3 of the Zn–Zn pairs at 5.11 Å and 1/6 at 5.50 Å", "energy_meV_per_magnetic_atom": 13.9}, {"order": "spins opposed in 2/3 of the Zn–Zn pairs at 5.11 Å and 1/3 at 5.50 Å", "energy_meV_per_magnetic_atom": 24}, {"order": "spins opposed in 2/3 of the Zn–Zn pairs at 5.11 Å and 2/3 at 5.50 Å", "energy_meV_per_magnetic_atom": 26}]}, "structure": {"cell": {"a": 5.093, "c": 13.971}, "sites": [["Zn", "3a", 0, 0, 0], ["In", "3b", 0, 0, 0.5], ["F", "18f", 0.0157, 0.3687, 0.7473]], "relaxed_in": "r²SCAN", "starting_structure": "a calculated one from the Alexandria database"}, "ground_state": {"method": "r²SCAN", "program": "dft", "energy_above_hull_meV_per_atom": 79}, "notes_on_the_results": {"notes": ["By their coarse meshes of k-points, the list's energies can be several meV off.", "The polarisation is averaged over about 0.1 eV, and is negative since it favours the minority spin.", "This is the lowest state found from eight collinear starts. The list's distances and energies, per Zn, are from rougher runs with fewer k-points, on the structure to which parallel spins first relaxed. With the two compared states relaxed and with the full k-points, the best other state (spins opposed in 2/3 of the pairs at 5.11 Å and 2/3 at 5.50 Å) lies 11.8 meV per Zn higher. The list leaves out further states, from +41 up.", "Parallel spins gain 13.4 meV per Zn on leaving the crystal's symmetry, under which the electrons share a degenerate level's orbitals equally. That comes from filling some of those orbitals rather than others, together with the distortion, and mostly from the filling if the atoms hardly move.", "A distortion to a lower symmetry strains the crystal by up to 2.8% and shifts atoms by up to 0.03 Å, which is averaged out in the structure that is given. Before that averaging, Zn has 6 F (4 at 1.89 and 2 at 2.01 Å).", "It is a half-metal, with its gap in the majority spin."]}}